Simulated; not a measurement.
{"formula": "ZrTa2Nb3", "space_group": "P4/mmm", "property": "orbital make-up of the electronic states", "method": {"name": "r²SCAN, with Löwdin's projections of the states", "program": "our DFT code", "known_error": "In our tests on 61 crystals, our DFT code and VASP agreed within 0.05 eV on a centre and 1 point on a share nine times in ten, but another choice of orbitals often changes a share by 10 to 60% of itself, and typically moves a centre by 0.1 eV, or by 0.3 for an early metal's d and 0.7 for a metal's p."}, "notes": ["Our DFT code projects the states on free atoms' orbitals, made orthogonal by Löwdin's method, and our own script averages over energy, so counts and shares are approximate.", "A shell's centre is the mean energy of the middle 80% of its filled states, over all its element's atoms, and its marks are the means around their 10% and 90% points. Its count includes its share of the bonds, so a formally empty shell has one too.", "Energies are from the Fermi level, and states are counted down to −17 eV. A shell may have gaps between its marks, so its centre is a mean and needn't be a level. Weight in a distant band can pull a mark far out, and the centre too.", "Densities of states are of both spins, and are converged to about 5%, except beside narrow peaks and in dips. Those at the Fermi level are averaged over about 0.1 eV, so beside a steep edge they take in its tail.", "The rest of the states lies in shells that aren't named, such as most elements' outer s, or in no orbital, as between the atoms. Most metals' empty p shells aren't projected on, so their neighbours' counts and shares take in part of that weight.", "These states are calculated without spin–orbit coupling, which would split Ta 5d."], "values": {"filled_shells": {"Zr 4d": {"electrons_per_atom": 3.1, "centre_eV": -1.39, "lower_mark_eV": -3.0, "upper_mark_eV": -0.2}, "Ta 5d": {"electrons_per_atom": 4.0, "centre_eV": -1.67, "lower_mark_eV": -3.4, "upper_mark_eV": -0.3}, "Nb 4d": {"electrons_per_atom": 4.3, "centre_eV": -1.62, "lower_mark_eV": -3.4, "upper_mark_eV": -0.3}}, "states_at_the_fermi_level_per_eV_per_atom": 1.54, "mean_states_per_eV_per_atom_in_ranges_from_the_fermi_level": {"−1.5 to 0 eV": 1.51, "−0.3 to 0 eV": 1.65, "0 to 0.3 eV": 1.27, "0 to 1.5 eV": 0.74}, "shares_at_the_fermi_level_percent": {"Nb 4d": 44, "Ta 5d": 25, "Zr 4d": 16, "the rest": 15}, "states_at_the_fermi_level_per_eV_per_atom_of_its_element": {"Zr 4d": 1.45, "Ta 5d": 1.14, "Nb 4d": 1.37}}, "structure": {"cell": {"a": 3.337, "c": 10.139}, "sites": [["Zr", "1a", 0, 0, 0], ["Ta", "2g", 0, 0, 0.3372], ["Nb", "1d", 0.5, 0.5, 0.5], ["Nb", "2h", 0.5, 0.5, 0.1841]], "relaxed_in": "r²SCAN", "starting_structure": "a calculated one from the Alexandria database"}, "ground_state": {"method": "r²SCAN", "program": "our DFT code", "energy_above_hull_meV_per_atom": 58, "magnetic_order": "none"}, "notes_on_the_results": {"notes": ["Within 1.5 eV of the Fermi level the density of states, per eV and atom and averaged over about 0.1 eV, is highest (1.77) at −1.30 eV. It stays above half of that from −1.68 to +0.53 eV, which reaches beyond those 1.5 eV. Within 1.5 eV of the Fermi level it is lowest (0.37) at +1.10 eV."]}, "run_times": {"this_property": ["Our DFT code, r²SCAN single point with density of states (6 atoms, 484 k-points, 2,800-point k-mesh for the density of states): 38 s on 4 vCPUs (AMD EPYC)."]}}